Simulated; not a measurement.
{"formula": "Pr(OH)2Cl", "space_group": "P2_1/m", "property": "relaxed structure and formation energy", "method": {"name": "r²SCAN", "program": "our DFT code", "known_error": "On compounds of trivalent lanthanides with 4f in the core in our tests, it missed measured volumes by 1.5% and five formation enthalpies by 0.1 eV per atom on average. Its competing phases and elements may have used any of our builds. Put on one zero, their energies agreed within 0.13 meV per atom in nine of ten, but about one magnetic run in fifty ended in another state."}, "notes": ["A learned potential took the relaxation's first steps, and DFT finished it. No distortion of lower symmetry was looked for, except any that an order of spins or orbitals brings, so the crystal may be unstable against one.", "The hull is built from a list of measured and predicted phases of these elements, in the same method. Most of those were relaxed by a learned potential and then loosely by DFT, which in a few left the potential's cell as it was.", "The formation energy leaves out zero-point energy, which matters with so much hydrogen.", "A label such as O1 counts that element's sites, in the structure's order.", "Pr is calculated as trivalent, with its 4f electrons held in the core, so their moment and levels are left out. Its PAW file is pslibrary's, regenerated with an added f projector that was set by agreement with VASP.", "Holding 4f in the core leaves false steps in formation energy from one lanthanide to the next. In our tests against measurement, and relative to La₂O₃, the sesquioxides in plain r²SCAN are bound too weakly by 0.4 eV for each Pr, 0.25 for Nd and 0.1 for Sm, and too strongly by up to 0.1 for Tb to Er and 0.2 for Tm. Gd's and Lu's, with 4f in the valence, are 0.15 and 0.2 too weak on that scale. The steps are smaller in alloys. The energy above the hull mostly cancels these steps. A frozen 4f shell overstates the lanthanides' contraction. In our r²SCAN tests against measured cells, insulators' volumes were typically 2% too large with Pr or Nd and 1 to 2% too small with Dy to Tm, against 0.5% too large with Y, La or Lu. Pr's filled 4f level can really lie above the anions' bands, and narrow the gap greatly. Pr₂O₃'s measured optical gap is 3.9 eV (quoted by Boust et al., arXiv:2110.00400), while in our test HSE06 gave 5.3 with Pr's 4f shell frozen.", "The gap in r²SCAN is usually too narrow, unless a real 4f level lies inside it."], "values": {"formation_energy_eV_per_atom": -2.271, "energy_above_hull_meV_per_atom": 0, "band_gap_eV": 5.46, "gap_is_direct": true, "least_direct_gap_eV": 5.46, "density_g_per_cm3": 4.48, "volume_Å3_per_atom": 13.01, "magnetic_order_without_4f_moments": "none", "dimensions_of_bonding": 3, "is_polar": false, "nearest_neighbours_Å": {"O–H": 0.96, "Pr–O": 2.45, "H–Cl": 2.57}, "neighbours": {"Pr": "6 O at 2.45 to 2.52 Å and 3 Cl (2 at 3.04 and 1 at 3.11 Å)", "O1": "1 H at 0.97 Å and 3 Pr (1 at 2.45 and 2 at 2.52 Å)", "O2": "1 H at 0.96 Å and 3 Pr (1 at 2.47 and 2 at 2.51 Å)", "H1": "1 O at 0.97 Å, facing 2 Cl at 2.57 Å (O–H···Cl 120°)", "H2": "1 O at 0.96 Å, facing 1 Cl at 2.81 Å (O–H···Cl 168°)", "Cl": "2 H at 2.57 Å (bonded to other atoms) and 3 Pr (2 at 3.04 and 1 at 3.11 Å)"}, "shortest_distances_of_other_pairs_Å": {"Pr–Pr": 3.93}, "lowest_mixture_of_other_formulas": [{"formula": "PrCl3·6H2O", "space_group": "P2/c", "share_of_atoms": 0.407, "formation_energy_eV_per_atom": -1.37, "structure_is_by_analogy": true}, {"formula": "PrOCl", "space_group": "P4/nmm", "share_of_atoms": 0.333, "formation_energy_eV_per_atom": -3.365, "structure_is_from": "the Materials Project"}, {"formula": "Pr(OH)3", "space_group": "P6_3/m", "share_of_atoms": 0.259, "formation_energy_eV_per_atom": -2.055, "structure_is_from": "the Materials Project"}], "energy_above_that_mixture_meV_per_atom": -58}, "structure": {"cell": {"a": 6.27, "b": 3.934, "c": 6.909, "beta": 113.68}, "sites": [["Pr", "2e", 0.1865, 0.25, 0.3639], ["O", "2e", 0.0769, 0.25, 0.6663], ["O", "2e", 0.6011, 0.25, 0.4193], ["H", "2e", 0.2043, 0.25, 0.8038], ["H", "2e", 0.6126, 0.25, 0.2842], ["Cl", "2e", 0.7468, 0.25, 0.9417]], "relaxed_in": "r²SCAN", "before_relaxation": {"source": "a calculated one, made by putting other elements into a structure from the Materials Project or the Crystallography Open Database and relaxing it with the learned potential PET-OMat", "space_group": "P2_1/m", "cell": {"a": 6.316, "b": 3.97, "c": 6.868, "beta": 113.02}, "sites": [["Pr", "2e", 0.189, 0.25, 0.3658], ["O", "2e", 0.0719, 0.25, 0.6659], ["O", "2e", 0.5996, 0.25, 0.418], ["H", "2e", 0.1971, 0.25, 0.8058], ["H", "2e", 0.6117, 0.25, 0.2806], ["Cl", "2e", 0.7488, 0.25, 0.9425]]}}, "notes_on_the_results": {"notes": ["Through its 6 O and 3 Cl, Pr shares faces with 2 Pr, and edges with 6 Pr.", "The formation energy is relative to double hcp Pr, O₂ molecules, H₂ molecules and Cl₂ molecules.", "An estimate puts this formula's other structure higher. It rests on a stored DFT result in VASP's r²SCAN, shifted by a fit to the scale of our DFT code's r²SCAN. Only the shift depends on a structure that a learned potential relaxed. The nearest is in space group Pnma, and is estimated to lie about 5 meV per atom higher.", "The relaxed crystal is itself among the listed phases, one built by analogy with a form of NdO₂H₂Cl.", "No moments survive from a start with parallel spins.", "The band gap is direct, at Γ."]}, "run_times": {"relaxation_and_ground_state": ["The learned potential PET-OMat, first guess at the structure, which DFT may not use (12 atoms): 7 s on 4 vCPUs (AMD EPYC).", "Our DFT code, r²SCAN single point, 2 runs (12 atoms): 13 s (60 k-points, spin-polarised) and 14 s (240 k-points) on 4 vCPUs (Intel Xeon).", "Our DFT code, r²SCAN relaxation (12 atoms, 60 k-points, 7 steps): 16 s on 4 vCPUs (Intel Xeon).", "Our DFT code, r²SCAN single point with band energies (12 atoms, 60 k-points, bands at 128 k-points): 9 s on 16 vCPUs (Intel Xeon).", "Our DFT code, r²SCAN single point with band energies (12 atoms, 60 k-points, bands at 5 k-points): 4 s on 4 vCPUs (Intel Xeon).", "Together these used 6.0 vCPU-minutes."]}}